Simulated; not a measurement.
{"formula": "Rb5SbO4Br2", "space_group": "Amm2", "property": "spin–orbit splittings at the band edges", "method": {"name": "r²SCAN with spin–orbit coupling", "program": "dft", "known_error": "In our tests on 11 semiconductors with no atom heavier than tellurium, r²SCAN's split-off energies were typically 5% under the measured ones (in Carrier and Wei, arXiv:cond-mat/0403409), while its gaps are usually too narrow, and its spin splittings have had only one test against measurement (Sakano et al., arXiv:1205.3005)."}, "notes": ["The bands, and so the gap, were made self-consistent with spin–orbit coupling, with no atom moved.", "Coordinates of k are in the reciprocal axes of the conventional cell.", "The remaining notes are on the crystal's structure and ground state.", "The gap in r²SCAN+rVV10 is typically 20 to 30% too narrow, by our tests."], "structure": {"cell": {"a": 8.904, "b": 10.607, "c": 6.793}, "sites": [["Rb", "2a", 0, 0, 0], ["Rb", "8f", 0.301, 0.1785, 0.3423], ["Sb", "2b", 0.5, 0, 0.8542], ["O", "4c", 0.3302, 0, 0.0224], ["O", "4e", 0.5, 0.1429, 0.6864], ["Br", "4d", 0, 0.1823, 0.6128]], "relaxed_in": "r²SCAN+rVV10", "starting_structure": "a calculated one from the Alexandria database"}, "values": {"r²SCAN_gap_without_the_coupling_eV": 3.11, "r²SCAN_gap_with_the_coupling_eV": 3.09, "valence_top_at": "zone-boundary point k = (0, 1, 0)", "conduction_bottom_at": "Γ", "valence_spin_splitting_meV": 0, "valence_spin_splitting_coefficient_α_eV_Å": "under 0.05", "conduction_spin_splitting_meV": 0, "conduction_spin_splitting_coefficient_α_eV_Å": "under 0.05"}, "ground_state": {"method": "r²SCAN+rVV10", "program": "dft", "energy_above_hull_meV_per_atom": 67, "magnetic_order": "none"}, "notes_on_the_results": {"notes": ["Without the coupling, neither edge is a threefold level that lies clear of the other bands, so no split-off energy is given.", "Spins at the valence edge: the band's two branches lie within 1 meV of each other. Near the zone-boundary point k = (0, 1, 0) they have no splitting that is linear in k, or one with a coefficient under 0.05 eV Å. The fit gives about 0.032, which is too small to be resolved here.", "Spins at the conduction edge: the band's two branches lie within 1 meV of each other. Near Γ they have no splitting that is linear in k, or one with a coefficient under 0.05 eV Å."]}, "run_times": {"this_property": ["r²SCAN single point, 2 runs (12 atoms): 25 s (32 k-points) and 39 s (144 k-points) on 4 vCPUs (Intel Xeon).", "r²SCAN single point with band energies, 2 runs (12 atoms, 32 k-points): 19 s (bands at 13 k-points) and 39 s (bands at 47 k-points) on 4 vCPUs (Intel Xeon).", "r²SCAN+SOC single point with band energies (12 atoms, 32 k-points, with a search for the band edges over many further k-points): 86 s on 16 vCPUs (Intel Xeon).", "Together these used 31 vCPU-minutes."]}}